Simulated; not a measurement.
{"formula": "Li3AlN2", "space_group": "Ia-3", "property": "large polarons", "method": {"name": "r²SCAN, by Fröhlich's model and Feynman's solution of it, from the band masses, the Born charges and the vibrations at Γ", "program": "dft", "known_error": "In our tests on six simple semiconductors and halides, the electrons' coupling lay within 20% of the value that follows from measurements in five (listed by Devreese, arXiv:cond-mat/0004497) and was half of it in CuCl (whose measured phonon we took from memory), and holes, edges of d or f bands and compounds of Pb, Bi or Po weren't tested."}, "notes": ["Masses are in electron masses, at the polar phonons' energy from each band edge, and α is the Fröhlich coupling. The model leaves out short-range forces, which can trap a carrier whatever its α.", "The remaining notes are on the crystal's structure and ground state.", "The gap in r²SCAN is typically 20 to 30% too narrow, by our tests."], "structure": {"cell": {"a": 9.425}, "sites": [["Li", "48e", 0.1112, 0.1515, 0.3757], ["Al", "16c", 0.1154, 0.1154, 0.1154], ["N", "8a", 0, 0, 0], ["N", "24d", 0.217, 0, 0.25]], "relaxed_in": "r²SCAN", "starting_structure": "a measured one from the Crystallography Open Database"}, "values": {"electron_frohlich_coupling": 0.991, "electron_polaron_binding_meV": 93, "electron_polaron_mass_m_e": 0.49, "hole_frohlich_coupling": null, "hole_polaron_binding_meV": null, "hole_polaron_mass_m_e": null, "mean_longitudinal_polar_phonon_meV": 93}, "ground_state": {"method": "r²SCAN", "program": "dft", "energy_above_hull_meV_per_atom": 0, "magnetic_order": "none"}, "notes_on_the_results": {"notes": ["ε∞ is 4.20 and ε₀ is 9.01, and 1/ε∞ − 1/ε₀, as a mean over directions, is 0.127. The longitudinal polar modes that screen most lie between 71 and 107 meV.", "Electrons, at Γ: the conductivity mass is 0.41, and α uses ⟨√m⟩² = 0.41, over 3 bands. Summed over the polar modes, α is 0.99, and with a mean phonon of 93 meV the length √(ħ/2mω) is 10.0 Å. The polaron is bound by 93.5 meV, and its mass is 0.49.", "Holes, at Γ: the conductivity mass is 1.9, and α uses ⟨√m⟩² = 2.6, over 3 bands. Summed over the polar modes, α is 2.51, and with a mean phonon of 93 meV the length √(ħ/2mω) is 3.9 Å. The polaron is bound by 242 meV, and its mass is 3.5. With the band's anisotropy, the coupling is taken to add to the polaron's mass as α = 2.94 would in a round band. The bands' mixing, which is left out, would make the polaron heavier. By direction and band, the masses run from about 0.38 to 34 or more, so one mass stands for them only roughly. So heavy a carrier, with so short a length, may really be a small polaron, which this model doesn't describe. None of these numbers for the holes counts as a value, since in r²SCAN another valley at H, or a flat stretch of the band, lies within 0.05 eV of their edge, and the model leaves that out."]}, "run_times": {"this_property": ["r²SCAN DFPT Γ-point phonons, permittivity and Born charges with their ground state (48 atoms, 3×3×3 k-mesh, further k-points of its own for the field's response): 2.5 min on 4 vCPUs (Intel Xeon 6975P-C).", "r²SCAN single point with band energies, 3 runs (48 atoms, 3×3×3 k-mesh): from 9 s (bands at 21 k-points) to 10 s (bands at 56 k-points) on 16 vCPUs (Intel Xeon), summing to 28 s.", "r²SCAN single point with band energies (48 atoms, 3×3×3 k-mesh, bands at 2 k-points): 7 s on 4 vCPUs (Intel Xeon).", "Together these used 18 vCPU-minutes."]}}